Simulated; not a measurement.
{"formula": "MgNi5Ga2", "space_group": "I4/mmm", "property": "optical response and colour of a metal", "method": {"name": "r²SCAN", "program": "dft", "known_error": "In our tests on 21 metals, its reflectance near 633 nm missed the measured one by 4 percentage points in the median, but by 19 to 28 in copper, TiN and AuAl₂, and in an earlier test by 38 in VN."}, "notes": ["The spectrum is that of independent particles, without local fields or spin–orbit coupling. The free electrons' damping isn't calculated, but taken as 0.1 eV. The transitions between bands are smeared by 0.1 eV, and their lifetimes, which would smooth peaks and dips, are left out.", "A reflectance is a flat surface's at normal incidence, and the colour is that of its mirror reflection in daylight. They and ε are means over polarisations. The film is free-standing and has that mean ε, and the sunlight is AM1.5G. The sphere is far smaller than the wavelength, and a value for a range is a mean over photon energy.", "The lowest plasmon is taken as the first energy at which ε₁ rises through zero with an ε₂ under 2, or under 5 if that zero is sharp. The strongest peak of energy loss can lie far higher. Over 8 eV ε₁ often grazes zero, so the plasmon can be many eV wide, and another zero could have counted. Its energy hasn't been tested against measurement."], "values": {"unscreened_plasma_energy_of_free_electrons_eV": 5.0, "least_unscreened_plasma_energy_over_polarisations_eV": 4.11, "polarisation_of_plasmon_and_onset": "across c", "lowest_plasmon_eV": 16.11, "interband_onset_eV": null, "reflectance_percent": {"450 nm": 47, "550 nm": 54, "633 nm": 57, "650 nm": 58}, "permittivity_at_633_nm": {"ε1": -5.3, "ε2": 15}, "interband_ε2": {"0.5 eV": 63, "0.75 eV": 39, "1 eV": 26, "1.25 eV": 20, "1.5 eV": 18, "2 eV": 15, "3 eV": 7.0, "5 eV": 11}, "plasmonic_quality_−ε1/ε2_at_633_nm": 0.35, "colour_CIELAB": {"L*": 79, "a*": 0, "b*": 7, "C*": 7}, "sunlight_absorbed_by_an_opaque_piece_percent": 39, "daylight_through_a_10_nm_film_percent": 32, "width_of_hyperbolic_range_eV": 0.0, "absorption_of_a_small_sphere_in_water_um2_per_um3": {"400 to 700 nm": 25, "700 to 1350 nm": 6.1}, "mean_interband_ε2_from_800_to_2500_nm": 30}, "structure": {"cell": {"a": 4.147, "c": 10.977}, "sites": [["Mg", "2a", 0, 0, 0], ["Ni", "2b", 0, 0, 0.5], ["Ni", "8g", 0, 0.5, 0.1295], ["Ga", "4e", 0, 0, 0.2578]], "relaxed_in": "r²SCAN", "starting_structure": "a calculated one from the Alexandria database"}, "ground_state": {"method": "r²SCAN", "program": "dft", "energy_above_hull_meV_per_atom": 92, "magnetic_order": "none"}, "notes_on_the_results": {"notes": ["The free electrons' plasma energy is 5.00 eV (5.4 across c and 4.1 along c). The plasmon is given for light polarised across c, where the crystal conducts best. That polarisation's ε₁ first rises through zero at 3.15 eV, but with an ε₂ of 6.9 that is too damped to count as a plasmon. The lowest zero that is sharp, or has little loss, is the plasmon at 16.11 eV.", "Up to 8 eV, the mean ε₂ of the transitions between bands has local peaks of 13 at 4.8 eV and 8.9 at 6.2 eV. For light polarised across c, the ε₂ of the transitions between bands is already over 1 at 0.3 eV, the lowest energy that is looked at, so no onset is given. A clear window, in which it stays under 1 just above the plasmon, is looked for only where the plasmon lies under 5 eV.", "Between 0.5 and 5 eV, a small sphere of it in water absorbs with its most prominent peak at 2.97 eV, where its cross-section for each volume is 39 μm² per μm³ and ε is −1.3 + 7.3i for the polarisation that absorbs most. By 5 eV that cross-section has risen further, to 48. The sphere's plasmon needs ε₁ near −3.5 and a small ε₂.", "From 5.99 eV to 6.21 eV, ε₁ is negative for one polarisation and positive for another, and that is the widest of several such stretches. But to count as hyperbolic it has to be larger in size than ε₂ in both, and no such range is 0.05 eV wide. Within that stretch it comes nearest at 6.18 eV, where ε is 0.63 + 9.5i across c and −0.36 + 6.9i along c."]}, "run_times": {"this_property": ["r²SCAN single point with independent-particle optics (8 atoms, 800 k-points, 400-point k-mesh for the optics, 124 bands, k·p interpolation between the k-points): 79 s on 4 vCPUs (AMD EPYC)."]}}